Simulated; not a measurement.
{"formula": "SnV4Te8", "space_group": "F-43m", "property": "band gap", "method": {"name": "HSE06, without phonons or spin–orbit coupling", "program": "dft", "known_error": "In our tests HSE06 and r²SCAN disagreed on which magnets are half-metals, as on Co₂MnSi and Co₂FeSi, and we have no test of one spin's gap against measurement."}, "notes": ["HSE06 exaggerates a metal's splitting of the spins, and can make a half-metal of one that really has no such gap, or no moments.", "The calculation keeps the crystal's symmetry, so it could miss a gap that needs orbitals or charges to order, or atoms to pair.", "The remaining notes are on the crystal's structure and ground state.", "r²SCAN+rVV10 can give a metal moments that are too large, or that the real one lacks, and can choose the wrong order."], "caution": "The crystal's structure or ground state is in some doubt; see the notes after the results.", "values": {"band_gap_eV": 0.0, "gap_of_one_spin_eV": 0.53}, "structure": {"cell": {"a": 11.292}, "sites": [["Sn", "4a", 0, 0, 0], ["V", "16e", 0.3917, 0.3917, 0.3917], ["Te", "16e", 0.1418, 0.1418, 0.1418], ["Te", "16e", 0.628, 0.628, 0.628]], "relaxed_in": "r²SCAN+rVV10", "starting_structure": "a calculated one from the Alexandria database"}, "ground_state": {"method": "r²SCAN+rVV10", "program": "dft", "energy_above_hull_meV_per_atom": 49, "band_gap_eV": 0.0, "band_gap_with_spin_orbit_eV": 0.0, "magnetic_order": "ferromagnetic"}, "notes_on_the_results": {"notes": ["It is a half-metal in HSE06: the majority spin has a gap of 0.53 eV, with the Fermi level about 0.3 eV above the gap's lower edge.", "In r²SCAN+rVV10 it isn't a half-metal.", "The remaining notes are on the crystal's structure and ground state.", "A distortion to a lower symmetry strains the crystal by up to 1.0% and shifts atoms by up to 0.08 Å, which is averaged out in the structure that is given."]}, "run_times": {"this_property": ["HSE06 single point with band energies (13 atoms, 50 k-points, bands at 6 k-points, spin-polarised): 2.3 min on 16 vCPUs (AMD EPYC).", "HSE06 single point with band energies (13 atoms, 50 k-points, bands at 6 k-points, spin-polarised): 2.0 min on 32 vCPUs (AMD EPYC).", "PBEsol+U single point, 6 runs (13 atoms, 2×2×2 k-mesh, spin-polarised): 12 to 22 s each on 4 vCPUs (Intel Xeon), summing to 91 s.", "PBEsol+U search for the lowest filling of the orbitals (13 atoms, 2×2×2 k-mesh, spin-polarised, light settings): 76 s on 4 vCPUs (Intel Xeon).", "Together these used 1.8 vCPU-hours."]}}